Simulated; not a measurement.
{"formula": "Ag2Al2Se3S", "space_group": "C2", "property": "elastic stiffness", "method": {"name": "r²SCAN, from the stresses under strains of about 1% with the atoms relaxed, at 0 K", "program": "dft", "known_error": "In our tests of r²SCAN on semiconductors and insulators without moments, the bulk modulus was typically 6% from the measured one (167 crystals), and the shear modulus 4%, mostly too high (57)."}, "notes": ["The constants are the independent ones, in Voigt's notation, with x along a and y in the plane of a and b.", "The first three moduli are a polycrystal's, as Hill's means of Reuss's and Voigt's bounds, and they give the sound speeds and the Debye temperature. The hydrostatic bulk modulus is a single crystal's, in the limit of zero pressure. The minimum conductivity is Cahill's estimate of what vibrations alone would carry in the same solid fully disordered, at high temperature, and isn't the crystal's.", "An elastically stable crystal can still have unstable vibrations.", "The remaining notes are on the crystal's structure and ground state.", "r²SCAN puts Cu's and Ag's filled d levels too high, so such a compound's gap is typically 0.6 to 1.1 eV too narrow, and can close."], "structure": {"cell": {"a": 12.224, "b": 5.982, "c": 5.884, "beta": 118.28}, "sites": [["Ag", "4c", 0.1159, 0, 0.842], ["Al", "4c", 0.1233, 0.4893, 0.3776], ["Se", "2a", 0, 0.707, 0], ["Se", "4c", 0.2539, 0.7352, 0.7203], ["S", "2b", 0, 0.2961, 0.5]], "relaxed_in": "r²SCAN", "starting_structure": "a calculated one from the Open Quantum Materials Database"}, "values": {"bulk_modulus_GPa": 57.4, "shear_modulus_GPa": 18.1, "young_modulus_GPa": 49.0, "poisson_ratio": 0.36, "elastically_stable": true, "elastic_constants_GPa": {"C11": 86.5, "C12": 54.0, "C13": 42.0, "C22": 82.7, "C23": 49.3, "C33": 67.2, "C44": 25.2, "C55": 14.7, "C66": 26.8, "C15": -9.1, "C25": -0.1, "C35": -0.2, "C46": -1.9}, "density_g_per_cm3": 4.72, "hydrostatic_bulk_modulus_GPa": 56.2, "bulk_modulus_bounds_GPa": [56.2, 58.6], "shear_modulus_bounds_GPa": [16.7, 19.4], "universal_anisotropy_index": 0.86, "bulk_over_shear_modulus": 3.18, "young_moduli_along_x_y_z_GPa": [43.2, 36.7, 35.7], "linear_compressibilities_along_x_y_z_per_TPa": [5.65, 2.91, 9.23], "longitudinal_sound_speed_km_per_s": 4.15, "transverse_sound_speed_km_per_s": 1.96, "mean_sound_speed_km_per_s": 2.2, "debye_temperature_K": 228, "minimum_lattice_thermal_conductivity_W_per_m_K": 0.54}, "ground_state": {"method": "r²SCAN", "program": "dft", "energy_above_hull_meV_per_atom": 3, "magnetic_order": "none"}, "run_times": {"this_property": ["r²SCAN relaxation in a fixed cell for the elastic constants, 9 runs (8 atoms, 120 k-points): from 20 s (7 steps) to 49 s (6 steps) on 16 vCPUs, summing to 4.3 min."]}}